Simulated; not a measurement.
{"formula": "Sc3GeN", "space_group": "Pm-3m", "property": "plasma frequency and Fermi velocity", "method": {"name": "r²SCAN", "program": "The DFT code and BoltzTraP2 26.3.1", "known_error": "In our tests on 28 metals, its plasma frequencies missed the measured ones by 13% in the median and were mostly too high, most of all in the magnets Fe and FeSn, at 1.7 and 2.6 times the measured."}, "notes": ["BoltzTraP2 interpolated the bands from 110 irreducible k-points. The sums over the Fermi surface are at 300 K, without spin–orbit coupling. The plasma frequency is Drude's, unscreened. All electrons are taken to have one mean free path λ, which isn't calculated. Correlations that make electrons heavier are left out."], "values": {"plasma_frequency_eV": 4.06, "rms_fermi_velocity_1e5_m_per_s": 4.3, "resistivity_times_mean_free_path_1e-16_ohm_m2": 12.9}, "structure": {"cell": {"a": 4.348}, "sites": [["Sc", "3c", 0, 0.5, 0.5], ["Ge", "1a", 0, 0, 0], ["N", "1b", 0.5, 0.5, 0.5]], "relaxed_in": "r²SCAN", "starting_structure": "a calculated one from the Alexandria database"}, "ground_state": {"method": "r²SCAN", "program": "dft", "energy_above_hull_meV_per_atom": 85, "magnetic_order": "none"}, "notes_on_the_results": {"notes": ["On their own k-mesh, these sums have 0.56 states per eV and atom at the Fermi level."]}, "run_times": {"this_property": ["r²SCAN single point with band energies, 3 runs (5 atoms, 9×9×9 k-mesh): from 6 s (bands at 44 k-points) to 17 s (bands at 320 k-points) on 4 vCPUs (AMD EPYC), summing to 30 s.", "BoltzTraP2, band interpolation and Boltzmann transport, 2 runs (5 atoms, 5 bands): 5 s (44 irreducible k-points) and 5 s (110 irreducible k-points) on 4 vCPUs (AMD EPYC).", "Together these used 2.7 vCPU-minutes."]}}